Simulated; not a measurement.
{"formula": "CsK2AlF6", "space_group": "P2_1/c", "property": "spin–orbit splittings at the band edges", "method": {"name": "r²SCAN with spin–orbit coupling", "program": "dft", "known_error": "In our tests on 11 semiconductors with no atom heavier than tellurium, r²SCAN's split-off energies were typically 5% under the measured ones (in Carrier and Wei, arXiv:cond-mat/0403409), while its gaps are usually too narrow, and its spin splittings have had only one test against measurement (Sakano et al., arXiv:1205.3005)."}, "notes": ["The bands, and so the gap, were made self-consistent with spin–orbit coupling, with no atom moved.", "The crystal has an inversion, which with time reversal keeps every level twofold, so no band's spins are split.", "Coordinates of k are in the reciprocal axes of the conventional cell.", "The remaining notes are on the crystal's structure and ground state.", "The gap of a halide in r²SCAN is typically 25 to 35% too narrow, by our tests."], "structure": {"cell": {"a": 6.111, "b": 6.649, "c": 10.4, "beta": 125}, "sites": [["Cs", "2a", 0, 0, 0], ["K", "4e", 0.2227, 0.0187, 0.729], ["Al", "2d", 0.5, 0, 0.5], ["F", "4e", 0.2398, 0.1478, 0.488], ["F", "4e", 0.2479, 0.6886, 0.8721], ["F", "4e", 0.4449, 0.1305, 0.3295]], "relaxed_in": "r²SCAN", "starting_structure": "a calculated one from the Alexandria database"}, "values": {"r²SCAN_gap_without_the_coupling_eV": 7.05, "r²SCAN_gap_with_the_coupling_eV": 7.05, "valence_top_at": "zone-boundary point k = (0.5, 0, 0)", "conduction_bottom_at": "Γ", "valence_spin_splitting_meV": 0, "valence_spin_splitting_coefficient_α_eV_Å": 0, "conduction_spin_splitting_meV": 0, "conduction_spin_splitting_coefficient_α_eV_Å": 0}, "ground_state": {"method": "r²SCAN", "program": "dft", "energy_above_hull_meV_per_atom": 50, "magnetic_order": "none"}, "notes_on_the_results": {"notes": ["Without the coupling, neither edge is a threefold level that lies clear of the other bands, so no split-off energy is given."]}, "run_times": {"this_property": ["r²SCAN+SOC single point with band energies (20 atoms, 36 k-points, with a search for the band edges over many further k-points): 26 s on 16 vCPUs (Intel Xeon)."]}}